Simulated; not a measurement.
{"formula": "LiCa4B3N6", "space_group": "Im-3m", "property": "effective masses", "method": {"name": "r²SCAN without spin–orbit coupling or phonons, as the bare bands' conductivity masses, averaged over each edge's carriers at 300 K", "program": "The DFT code and BoltzTraP2 26.3.1", "known_error": "In our tests against HSE06 with spin–orbit coupling, r²SCAN's mean masses were 8% off for the electrons of 12 semiconductors and 13% off for the holes of nine, which were mostly too light."}, "notes": ["The distance to the next band is the least at one k-point, among the states within 0.1 eV of the edge.", "The remaining notes are on the crystal's structure and ground state.", "The gap in r²SCAN is typically 20 to 30% too narrow, by our tests."], "structure": {"cell": {"a": 7.085}, "sites": [["Li", "2a", 0, 0, 0], ["Ca", "8c", 0.25, 0.25, 0.25], ["B", "6b", 0, 0.5, 0.5], ["N", "12e", 0.312, 0, 0]], "relaxed_in": "r²SCAN", "starting_structure": "a measured one from the Crystallography Open Database"}, "values": {"electron_mass_mₑ": 0.44, "electron_density_of_states_mass_mₑ": 0.43, "effective_density_of_conduction_states_at_300_K_per_cm3": 7e+18, "conduction_bottom_at": "Γ", "distance_to_the_next_conduction_band_eV": 0.89, "hole_mass_mₑ": 0.86, "hole_density_of_states_mass_mₑ": 1.8, "effective_density_of_valence_states_at_300_K_per_cm3": 5.8e+19, "valence_top_at": "H", "distance_to_the_next_valence_band_eV": 0.0}, "ground_state": {"method": "r²SCAN", "program": "dft", "energy_above_hull_meV_per_atom": 0, "magnetic_order": "none"}, "notes_on_the_results": {"notes": ["Three bands meet at the valence top."]}, "run_times": {"this_property": ["r²SCAN single point with band energies, 4 runs (14 atoms, 4×4×4 k-mesh): from 6 s (bands at 8 k-points) to 13 s (bands at 77 k-points) on 4 vCPUs (AMD EPYC), summing to 38 s.", "r²SCAN single point with band energies, 2 runs (14 atoms, 4×4×4 k-mesh, bands at 320 k-points): 8 to 9 s each on 16 vCPUs.", "BoltzTraP2, band interpolation and Boltzmann transport (14 atoms, 4 bands, 132 irreducible k-points): 6 s on 4 vCPUs (Intel Xeon).", "Together these used 7.5 vCPU-minutes."]}}